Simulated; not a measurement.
{"series": "Reductive elimination of H–OH from MH3(OH), in the gas", "what_changes": "the central atom, M", "about": "These values are gathered from the members' own records, and the series may have further members that aren't given here. A pair of members is compared in the methods that have both. The methods disagree on it if two put it in opposite orders, each by more than any stated margin, and it's otherwise too close to tell if one is within that margin. Signs are counted likewise. A percentage is null where the mean size is within the margin. Agreement between methods doesn't show that they're right.", "quantities": [{"quantity": "the reaction's enthalpy at 298 K, in kJ/mol", "methods_and_checks": ["Single points, in Gaussian bases, on PBE0-D3(BJ) structures, with shared vibrational and spin–orbit terms. CCSD(T) is in a triple-zeta basis, with MP2's correction to quadruple zeta. A member may never have been made. The check that follows covers only the members that are marked as within it. On 16 measured enthalpies of reductive elimination (of H2, CH4, SiH4 or a halogen, mostly from groups 13 and 14), ωB97M-V is off by a mean of 11 kJ/mol (3.7%), and passes the marks that were set beforehand."], "members": [{"member": "SiH3(OH)", "ωB97M-V": 303.5, "PBE0-D3(BJ)": 311.8, "r²SCAN-D4": 326.7, "ωB97M(2)": 308.6, "CCSD(T)": 306.0}, {"member": "GeH3(OH)", "ωB97M-V": 157.5, "PBE0-D3(BJ)": 167.8, "r²SCAN-D4": 181.1, "ωB97M(2)": 169.9, "CCSD(T)": 162.4}, {"member": "SnH3(OH)", "ωB97M-V": 89.6, "PBE0-D3(BJ)": 90.0, "r²SCAN-D4": 101.9, "ωB97M(2)": 94.3, "CCSD(T)": 84.1}], "agreement": {"margin": 4.0, "all methods": {"on_each_member's_sign": {"agree": 3, "disagree": 0}, "on_each_pair's_order": {"agree": 3, "disagree": 0}}, "PBE0-D3(BJ) against ωB97M-V": {"on_each_member's_sign": {"agree": 3, "disagree": 0}, "on_each_pair's_order": {"agree": 3, "disagree": 0}, "mean_difference": 6.33, "mean_absolute_difference_as_percent_of_the_mean_size": 3.5, "mean_absolute_difference_in_changes_between_members_as_percent_of_their_mean_size": 4.6}, "r²SCAN-D4 against ωB97M-V": {"on_each_member's_sign": {"agree": 3, "disagree": 0}, "on_each_pair's_order": {"agree": 3, "disagree": 0}, "mean_difference": 19.7, "mean_absolute_difference_as_percent_of_the_mean_size": 10.7, "mean_absolute_difference_in_changes_between_members_as_percent_of_their_mean_size": 5.3}, "ωB97M(2) against ωB97M-V": {"on_each_member's_sign": {"agree": 3, "disagree": 0}, "on_each_pair's_order": {"agree": 3, "disagree": 0}, "mean_difference": 7.4, "mean_absolute_difference_as_percent_of_the_mean_size": 4.0, "mean_absolute_difference_in_changes_between_members_as_percent_of_their_mean_size": 3.6}, "CCSD(T) against ωB97M-V": {"on_each_member's_sign": {"agree": 3, "disagree": 0}, "on_each_pair's_order": {"agree": 3, "disagree": 0}, "mean_difference": 0.633, "mean_absolute_difference_as_percent_of_the_mean_size": 2.3, "mean_absolute_difference_in_changes_between_members_as_percent_of_their_mean_size": 4.9}}}, {"quantity": "the saddle point's enthalpy over the separate reactants at 298 K, in kJ/mol", "methods_and_checks": ["Single points, in Gaussian bases, on PBE0-D3(BJ) structures, with shared vibrational and spin–orbit terms. CCSD(T) is in a triple-zeta basis, with MP2's correction to quadruple zeta. A member may never have been made. The check that follows covers only the members that are marked as within it. A check on 9 measured activation energies (of β-hydride elimination from alkyls of B, Al and Ga, and of the decay of SiH4, Si2H6 and GeH4) missed its marks, as only 5 gave a saddle in PBE0. With ωB97M-V added for such saddles, 9 of the same cases give one, and ωB97M-V is off by a mean of 10 kJ/mol (6.3%), and most on Si2H6, whose saddle lies under its products. Its changes between like molecules are 83% off, and too few are clear for a verdict."], "members": [{"member": "SiH3(OH)", "ωB97M-V": 327.6, "PBE0-D3(BJ)": 315.8, "r²SCAN-D4": 313.6, "ωB97M(2)": 334.7, "CCSD(T)": 334.5}, {"member": "GeH3(OH)", "ωB97M-V": 241.7, "PBE0-D3(BJ)": 231.8, "r²SCAN-D4": 223.1, "ωB97M(2)": 247.5, "CCSD(T)": 243.0}, {"member": "SnH3(OH)", "ωB97M-V": 207.6, "PBE0-D3(BJ)": 193.1, "r²SCAN-D4": 183.3, "ωB97M(2)": 208.6, "CCSD(T)": 201.8}], "agreement": {"margin": 4.0, "all methods": {"on_each_member's_sign": {"agree": 3, "disagree": 0}, "on_each_pair's_order": {"agree": 3, "disagree": 0}}, "PBE0-D3(BJ) against ωB97M-V": {"on_each_member's_sign": {"agree": 3, "disagree": 0}, "on_each_pair's_order": {"agree": 3, "disagree": 0}, "mean_difference": -12.1, "mean_absolute_difference_as_percent_of_the_mean_size": 4.7, "mean_absolute_difference_in_changes_between_members_as_percent_of_their_mean_size": 3.8}, "r²SCAN-D4 against ωB97M-V": {"on_each_member's_sign": {"agree": 3, "disagree": 0}, "on_each_pair's_order": {"agree": 3, "disagree": 0}, "mean_difference": -19.0, "mean_absolute_difference_as_percent_of_the_mean_size": 7.3, "mean_absolute_difference_in_changes_between_members_as_percent_of_their_mean_size": 8.6}, "ωB97M(2) against ωB97M-V": {"on_each_member's_sign": {"agree": 3, "disagree": 0}, "on_each_pair's_order": {"agree": 3, "disagree": 0}, "mean_difference": 4.63, "mean_absolute_difference_as_percent_of_the_mean_size": 1.8, "mean_absolute_difference_in_changes_between_members_as_percent_of_their_mean_size": 5.1}, "CCSD(T) against ωB97M-V": {"on_each_member's_sign": {"agree": 3, "disagree": 0}, "on_each_pair's_order": {"agree": 3, "disagree": 0}, "mean_difference": 0.8, "mean_absolute_difference_as_percent_of_the_mean_size": 1.8, "mean_absolute_difference_in_changes_between_members_as_percent_of_their_mean_size": 10.6}}}]}